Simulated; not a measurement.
{"title": "On Ru(0001) with an adatom, one Ru atom takes 2 Cl and then 1 PMe₃", "sort": "ligands on a metal's adatom", "process": "A model of a step in thermal atomic layer etching. Materials and reagents are varied systematically, so this pair needn't be a known or workable etch.", "surface": "Ru(0001) with an adatom. The reacting atom is the added Ru. It starts with 3 Ru as neighbours.", "notation": "Each energy is that of its equation's right side less the left, so it's negative where energy is released. What isn't in square brackets is a gas. PMe₃ is trimethylphosphine.", "series": [{"series": "On metals with an adatom, a metal atom takes 2 Cl and then 1 PMe₃", "what_changes": "the surface", "here": "Ru(0001) with an adatom"}, {"series": "On Ru(0001) with an adatom, one Ru atom takes 2 Cl and then one PMe₃ after another", "what_changes": "their number", "here": 1}], "method": {"slab": "The slab was cut from the crystal at r²SCAN+rVV10's lattice, with 3 atomic layers, of which the lowest is held at the bulk's places. One further atom sits where the crystal would go on. For this record DFT relaxed all but the 25 held atoms of the slab's 76 (Ru₇₆), in a periodic cell of 13.49 by 13.49 Å at 60° (1.57 nm²) that is 25 Å high.", "dft": "Plane-wave PAW DFT in our DFT code, with a cutoff of 570 eV (around which the plane waves fade out), a 3×3 mesh of k-points centred on Γ, Gaussian smearing of 0.1 eV and a dipole correction. Each gas is one molecule in a box, at the same cutoff. Structures were converged on r²SCAN+rVV10's own forces, to 0.03 eV/Å unless a doubt says otherwise, by our optimiser, in which a learned potential only chooses the next point. Each energy is then a single point with a search for lower electronic states, magnetic ones included. The values in rev-vdW-DF2 and RPBE are such single points on r²SCAN+rVV10's structures, and not those methods' own minima or saddles. RPBE has no dispersion term, so can put a state that dispersion binds, as it does a large adsorbed molecule, far too high.", "search": "Each changed surface was searched with the potential PET-MAD-S 1.6, learned from r²SCAN without spin, with D3(BJ) added, in 144 relaxations from random starts, short hot dynamics and ligands placed anew. The lowest forms were then annealed and ranked again by a second learned potential, for further starts. Only forms in which every ligand is whole and bonded to the reacting atom, and no other metal atom has moved by over 1.6 Å, were counted. Each ligand also had to be no more than 0.3 Å further from the adatom than from the terrace. Molecules' shapes and spins were searched with the learned potential OrbMol-v2. DFT relaxed the lowest one or few of each, and its own lowest is given. A lower form may exist.", "crystal": "The bulk crystal is Ru in the space group P6_3/mmc, relaxed in r²SCAN+rVV10, with a 20×20×11 mesh of k-points."}, "known_errors": ["This sort of step hasn't been checked against measurements on surfaces.", "A search with twice the effort and another seed led DFT to a form of one of the changed surfaces over 0.1 eV lower in 11 of 46 repeated cases (by up to 1.33 eV). Those repeats were made without any deeper search. On halides, slabs with 1.5 to 2.1 times the atoms changed 12 cases' energies by 0.076 eV on average (2.1% of their mean size), and by at most 0.22. VASP, on the same structures and where it found the same total moments, changed 26 cases' energies by 0.035 eV on average (1.3% of their mean size), and by at most 0.18. A finer k-mesh changed 24 cases' energies by 0.007 eV on average (0.2% of their mean size), and by at most 0.08.", "Molecules and crystals passed our check of the changes between like cases, against measured or tabulated enthalpies, which include the vibrations that these energies lack. r²SCAN+rVV10's mean errors, with their shares of the enthalpies' mean size, were 0.17 eV (5%) for 19 sublimations of halides, 0.10 eV (9%) for 13 gaseous dimers and adducts, 0.31 eV (33%) for 9 gas reactions that each exchange two to four F for Cl (half of it from InF₃ alone) and 0.33 eV (35%) for 4 reactions that form gaseous acetylacetonates. In the first two groups its values mostly lie above the enthalpies. On r²SCAN+rVV10's structures the four shares were 4, 8, 50 and 52% in HSE06-D3(BJ); 11, 10, 39 and 46% in rev-vdW-DF2; 43, 42, 41 and 53% in RPBE; 4, 5, 35 and 24% in ωB97M-V.", "Energies are electronic ones, extrapolated to no smearing, with no zero-point, thermal or entropy terms and no spin–orbit coupling. They hold for this slab and coverage, and the slab's size wasn't varied for this case.", "These are differences between minima. No barrier was calculated, nor any decomposition of the ligands, and each gas is the one written molecule, though some would condense or form larger ones."], "doubts": ["Some of these results are doubtful; see the notes after them."], "values": [{"quantity": "energy to take up the last ligand", "definition": "[the surface with 2 Cl on its Ru atom] + PMe₃ → [the surface with 2 Cl and 1 PMe₃ on its Ru atom]", "eV": {"r²SCAN+rVV10": -1.86, "rev-vdW-DF2": -1.64, "RPBE": -0.65}, "agreement": "The 2 methods with dispersion agree on the sign, and span 0.22 eV, or 12% of r²SCAN+rVV10's value. RPBE, without dispersion, has the same sign as r²SCAN+rVV10."}, {"quantity": "energy for the atom to leave with its ligands", "definition": "[the surface with 2 Cl and 1 PMe₃ on its Ru atom] → [the surface without its Ru atom] + RuCl₂(PMe₃)", "eV": {"r²SCAN+rVV10": 4.32, "rev-vdW-DF2": 4.29, "RPBE": 2.13}, "agreement": "The 2 methods with dispersion agree on the sign, and span 0.03 eV, or 1% of r²SCAN+rVV10's value. RPBE, without dispersion, has the same sign as r²SCAN+rVV10."}, {"quantity": "energy of the whole removal from this site", "definition": "[the starting surface] + 2 HCl + PMe₃ → [the surface without its Ru atom] + RuCl₂(PMe₃) + H₂", "eV": {"r²SCAN+rVV10": -0.91, "rev-vdW-DF2": -0.46, "RPBE": -0.67}, "agreement": "The 2 methods with dispersion agree on the sign, and span 0.45 eV, or 49% of r²SCAN+rVV10's value. RPBE, without dispersion, has the same sign as r²SCAN+rVV10."}, {"quantity": "energy of the whole removal from the bulk crystal", "definition": "[one Ru atom's share of the bulk crystal] + 2 HCl + PMe₃ → RuCl₂(PMe₃) + H₂", "eV": {"r²SCAN+rVV10": 0.82, "rev-vdW-DF2": 1.27, "RPBE": 0.92}, "agreement": "The 2 methods with dispersion agree on the sign, and span 0.45 eV, or 55% of r²SCAN+rVV10's value. RPBE, without dispersion, has the same sign as r²SCAN+rVV10."}], "notes": ["In the search for the surface with 2 Cl and 1 PMe₃ on its Ru atom, the learned potential met a form 0.76 eV below its own lowest, in which a ligand was no longer bonded to the reacting atom, and which DFT didn't calculate. That form was passed over, so the state may be metastable.", "For RuCl₂(PMe₃), a form whose total moment is 2 μB smaller lies only 0.28 eV higher in r²SCAN+rVV10. The other methods didn't calculate it.", "In rev-vdW-DF2 the atoms' moments differ much from r²SCAN+rVV10's in the starting surface.", "In RPBE the atoms' moments differ much from r²SCAN+rVV10's in the starting surface."], "states": {"about": "All of these are r²SCAN+rVV10's, unless a key names another method. An atom's number is its place in the cell, and a bonded neighbour is any atom within about 1.3 times the sum of the covalent radii. Atoms' moments are Hirshfeld's. Where a molecule has no bound empty level, its LUMO is a state of its box. A d band's centre is taken from 10 eV below the Fermi level to 5 eV above. The dipole is the whole cell's, and is positive where its positive end is on top. Numbers differ from state to state. Positions are those of the reacting atom, its ligands and their bonded neighbours, or of the atoms around a vacancy, with the vacuum along +z.", "each": [{"state": "the starting surface", "formula": "Ru₇₆", "bonded_neighbours_Å": {"Ru76": "Ru69 2.41, Ru64 2.41, Ru68 2.41"}, "bonds_that_tie_it_to_the_surface_Å": {"Ru76": [2.41, 2.41, 2.41]}, "bader_charges_e": {"Ru76": 0.0}, "moments_muB": {"cell": 2.05, "Ru76": 1.57}, "work_function_eV": 4.77, "d_band_centres_from_the_fermi_level_eV": {"Ru76": -1.47}, "dipole_e_Å": 0.26, "positions_Å": "Ru64 10.79 4.57 10.15; Ru68 9.35 7.06 10.15; Ru69 12.23 7.06 10.15; Ru76 10.79 6.23 11.90"}, {"state": "the surface with 2 Cl on its Ru atom", "formula": "Ru₇₆Cl₂", "other_starts_relaxed_by_dft_lie_higher_by_eV": [0.0], "bonded_neighbours_Å": {"Ru76": "Cl77 2.29, Cl78 2.31, Ru68 2.35, Ru64 2.35, Ru69 2.90, Ru63 3.03"}, "bonds_that_tie_it_to_the_surface_Å": {"Ru76": [2.35, 2.35, 2.9, 3.03]}, "ligands'_bonds_to_metal_atoms_Å": ["Cl: Cl77–Ru69 2.44, Cl77–Ru76 2.29", "Cl: Cl78–Ru63 2.47, Cl78–Ru76 2.31"], "rise_from_its_starting_place_Å": 0.05, "bader_charges_e": {"Ru76": 0.39, "Cl77": -0.48, "Cl78": -0.5, "sum over the ligands": -0.98}, "work_function_eV": 5.02, "d_band_centres_from_the_fermi_level_eV": {"Ru76": -1.68}, "dipole_e_Å": 0.05}, {"state": "the surface with 2 Cl and 1 PMe₃ on its Ru atom", "formula": "Ru₇₆PC₃H₉Cl₂", "other_starts_relaxed_by_dft_lie_higher_by_eV": [0.04, 0.04], "bonded_neighbours_Å": {"Ru76": "P79 2.29, Cl77 2.31, Cl78 2.48, Ru68 2.34, Ru69 2.59, Ru73 3.05, Ru64 3.07"}, "bonds_that_tie_it_to_the_surface_Å": {"Ru76": [2.34, 2.59, 3.05, 3.07]}, "ligands'_bonds_to_metal_atoms_Å": ["Cl: Cl77–Ru73 2.46, Cl77–Ru76 2.31", "Cl: Cl78–Ru64 2.50, Cl78–Ru65 2.59, Cl78–Ru76 2.48", "PMe₃: P79–Ru76 2.29"], "rise_from_its_starting_place_Å": 0.2, "bader_charges_e": {"Ru76": 0.32, "Cl77": -0.5, "Cl78": -0.53, "P79": 1.88, "sum over the ligands": -0.71}, "work_function_eV": 4.04, "d_band_centres_from_the_fermi_level_eV": {"Ru76": -1.66}, "dipole_e_Å": 0.91, "positions_Å": "Ru64 10.78 4.65 10.14; Ru65 13.47 4.68 10.12; Ru68 9.33 7.02 10.15; Ru69 12.26 7.05 10.09; Ru73 10.80 9.37 10.18; Ru76 10.62 7.01 12.10; Cl77 10.39 9.25 12.60; Cl78 12.05 4.99 12.27; P79 9.33 6.18 13.80; C80 7.80 7.12 14.08; C81 8.74 4.46 13.66; C82 10.16 6.20 15.42; H83 7.26 6.74 14.95; H84 7.17 7.03 13.19; H85 8.04 8.18 14.22; H86 8.22 4.16 14.57; H87 9.58 3.79 13.47; H88 8.05 4.39 12.81; H89 11.05 5.58 15.37; H90 10.46 7.22 15.66; H91 9.50 5.82 16.20"}, {"state": "PMe₃", "formula": "PC₃H₉", "bader_charges_e": {"P1": 1.6}}, {"state": "the surface without its Ru atom", "formula": "Ru₇₅", "work_function_eV": 5.07, "dipole_e_Å": 0.0}, {"state": "RuCl₂(PMe₃)", "formula": "RuPC₃H₉Cl₂", "other_starts_relaxed_by_dft_lie_higher_by_eV": [0.0, 0.0, 0.28], "bonded_neighbours_Å": {"Ru1": "P4 2.17, Cl3 2.27, Cl2 2.28"}, "bader_charges_e": {"Ru1": 0.66, "Cl2": -0.58, "Cl3": -0.58, "P4": 2.03}, "moments_muB": {"molecule": 2.0, "Ru1": 1.79, "Cl2": 0.12, "Cl3": 0.12}, "homo_lumo_gap_eV": {"r²SCAN+rVV10": 0.88}, "positions_Å": "Ru1 7.99 9.28 6.58; Cl2 9.71 10.79 6.56; Cl3 6.16 8.00 6.15; P4 8.50 8.48 8.53; C5 10.20 7.83 8.62; C6 8.45 9.73 9.85; C7 7.48 7.13 9.17; H8 10.89 8.62 8.36; H9 10.31 7.01 7.90; H10 10.41 7.46 9.62; H11 8.75 9.30 10.80; H12 9.13 10.55 9.58; H13 7.44 10.13 9.94; H14 6.44 7.45 9.24; H15 7.84 6.82 10.16; H16 7.52 6.28 8.49"}, {"state": "HCl", "formula": "HCl", "bonded_neighbours_Å": {"H1": "Cl2 1.28"}, "bader_charges_e": {"H1": 0.29, "Cl2": -0.29}}, {"state": "H₂", "formula": "H₂", "bonded_neighbours_Å": {"H1": "H2 0.74"}, "bader_charges_e": {"H1": 0.0, "H2": 0.0}}]}, "notes_on_the_results": {"doubts": ["The program warned of the electronic state or energy of the surface with 2 Cl on its Ru atom (unconfirmed state).", "The program warned of the electronic state or energy of the surface with 2 Cl and 1 PMe₃ on its Ru atom (unconfirmed state)."]}, "run_times": ["r²SCAN+rVV10 relaxation in our DFT code, with the learned potential PET-MAD choosing the steps, 6 runs (76 to 91 atoms): 628 to 2,284 s each on 32 vCPUs (AMD EPYC).", "r²SCAN+rVV10 single point in our DFT code, with a search for lower electronic states, 6 runs (76 to 91 atoms): 625 to 6,987 s each on 32 vCPUs (AMD EPYC, Intel Xeon).", "rev-vdW-DF2 single point in our DFT code, with a search for lower electronic states (76 atoms): 270 s on 32 vCPUs (AMD EPYC).", "RPBE single point in our DFT code, with a search for lower electronic states, 2 runs (76 to 91 atoms): 282 to 425 s each on 32 vCPUs (AMD EPYC).", "search for low forms with the learned potential PET-MAD and D3(BJ), 4 runs (75 to 91 atoms): 657 to 1,269 s each on 16 vCPUs (AMD EPYC, Intel Xeon).", "anneals by molecular dynamics, and relaxations with a learned potential, and not DFT, 3 runs (75 to 91 atoms): 68 to 162 s each on one shared H100.", "rev-vdW-DF2 single point in our DFT code, with a search for lower electronic states, 3 runs (75 to 91 atoms): 595 to 968 s each on 16 vCPUs (AMD EPYC).", "RPBE single point in our DFT code, with a search for lower electronic states, 2 runs (75 to 78 atoms): 503 to 1,291 s each on 16 vCPUs (AMD EPYC, Intel Xeon).", "a run of our DFT code that needed more memory (91 atoms): 1,102 s on 16 vCPUs (Intel Xeon).", "search for a molecule's low forms with the learned potential OrbMol-v2, 4 runs (2 to 16 atoms): 9 to 103 s each on 8 vCPUs (AMD EPYC, Intel Xeon).", "r²SCAN+rVV10 relaxation of a molecule in our DFT code, with the learned potential OrbMol-v2 choosing the steps, 7 runs (2 to 16 atoms): 10 to 615 s each on 16 vCPUs (AMD EPYC).", "r²SCAN+rVV10 single point of a molecule in our DFT code, with a search for lower electronic states, 4 runs (2 to 16 atoms): 37 to 515 s each on 8 vCPUs (AMD EPYC).", "rev-vdW-DF2 single point of a molecule in our DFT code, with a search for lower electronic states, 3 runs (2 to 13 atoms): 16 to 22 s each on 8 vCPUs (AMD EPYC).", "RPBE single point of a molecule in our DFT code, with a search for lower electronic states, 3 runs (2 to 13 atoms): 8 to 13 s each on 8 vCPUs (AMD EPYC).", "r²SCAN+rVV10 relaxation in our DFT code, with the learned potential PET-MAD choosing the steps (75 atoms): 186 s on 16 vCPUs (AMD EPYC).", "r²SCAN+rVV10 single point in our DFT code, with a search for lower electronic states (75 atoms): 2,138 s on 16 vCPUs (AMD EPYC).", "r²SCAN+rVV10 single point of a molecule in our DFT code, with a search for lower electronic states, 3 runs (16 atoms): 125 to 143 s each on 16 vCPUs (AMD EPYC).", "rev-vdW-DF2 single point of a molecule in our DFT code, with a search for lower electronic states (16 atoms): 71 s on 16 vCPUs (AMD EPYC).", "RPBE single point of a molecule in our DFT code, with a search for lower electronic states (16 atoms): 31 s on 16 vCPUs (AMD EPYC).", "r²SCAN+rVV10 single point of the bulk crystal in our DFT code, with a search for lower electronic states (2 atoms): 7 s on 16 vCPUs (AMD EPYC).", "rev-vdW-DF2 single point of the bulk crystal in our DFT code, with a search for lower electronic states (2 atoms): 6 s on 16 vCPUs (AMD EPYC).", "RPBE single point of the bulk crystal in our DFT code, with a search for lower electronic states (2 atoms): 5 s on 16 vCPUs (AMD EPYC)."]}